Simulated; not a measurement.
{"material": "ZrO2 with Ga on 6.25% of the cation sites and compensating vacancies on 1.56% of the O sites, as a (111) film at -3% biaxial strain", "series": ["Fluorite oxides with 2 Ga on cation sites and 1 anion vacancy, in a cell of 32 formula units, as a (111) film at -3% strain: the host changes", "ZrO2 with 2 X on cation sites and 1 anion vacancy, in a cell of 32 formula units, as a (111) film at -3% strain: the element X changes", "ZrO2 with 2 Ga on cation sites and 1 anion vacancy, in a cell of 32 formula units, as a (111) film: the strain changes"], "method": "Plane-wave PAW DFT in our DFT code, with static nuclei, in a neutral periodic cell of 32 formula units, Zr30Ga2O63. Structures were searched with the learned potential PET-MAD, which also proposed the steps, and relaxed on r²SCAN+rVV10's forces at the k-point (¼, ¼, ¼). Values in r²SCAN, PBEsol and LDA are each relaxed again in that functional, on its own lattice, and HSE06's are single points on the r²SCAN+rVV10 structures. Energies, gaps and charges are taken on four k-points that include Γ, after a search for lower electronic states, which also tries spin in the main method, and in the others if the gap is narrow. A gap is between the last filled and the first empty level there, a defect's included. The smooth cutoff is centred at 570 eV, or 510 eV in HSE06. The film is a bulk cell with no surfaces, whose plane is held at this strain from the same composition's stress-free polar phase (positive is tensile). It can stretch and shear out of that plane. The polar phase's long axis is a, its polar and spacer layers alternate along b, and its polar axis is c. Space groups are those of the pure oxides. Each phase was tested for a plateau by relaxing its atoms further, towards 0.001 eV/Å, and then its cell if they moved, and any fall of over 0.5 meV per formula unit was kept. The cations are in one fixed quasi-random arrangement. Coordinations are Hoppe's effective ones, with their weighted bond lengths. PET-MAD tried each compensating vacancy or guest anion on each site in turn, separately in each stress-free phase. The search for the tetragonal phase leans against forms in which Hf and Zr lose their eighth bond, and of two searches for a sevenfold phase, one that keeps it whole is preferred to one that half collapses. Each rival phase is clamped to the same plane, in the lowest of the orientations that fit it best. The polar phase has the film's named orientation, and is listed again in its own lowest one, which is the fair match for its rivals. Lattices are in the first one's axes. The orientations that are tried follow the pure phase's shape and symmetry, so with dopants or vacancies an untried one can lie lower. The other methods keep the main one's orientations, which needn't be their lowest, as the functionals differ in how far they favour a denser one. A phase that wasn't found may last in an orientation that fits less well. Two cells' levels are lined up by the mean electrostatic potential at their O atoms. There is no vibrational, surface or interface energy.", "known_errors": ["The checks against measurements give mean differences, for r²SCAN+rVV10 unless another method is named. Our marks were set beforehand. A value's is in brackets, and changes between compositions or stresses have to be within 50% of their size, with 80% going the right way.", "The polar phase's lattice constants, against measured ones of HfO2 with Ce, Y or Zr and of ZrO2: 0.6% off on 16 values (mark 1%). This met our marks.", "The HSE06 gap, against a film of Hf0.5Zr0.5O2: 6% too high on 1 value (mark 10%). This met our marks.", "The tetragonal phase's energy over the monoclinic's at 0 K, against the heats of that change in hot HfO2 and ZrO2: 28% too high on 2 values (mark 30%); the change is 98% off. This missed our marks.", "Whether the dopants with which one lab found a high remanent polarisation (Y, La, Sr, Ba, Nd, Sm and Er) favour polar over monoclinic HfO2, at 6.25%, more than those with a low one (Al, Ga, In, Mg, Co and Ni): 42 of 42 pairs go the right way. This met our marks. The order within either group wasn't tested.", "Which way HfO2's phases move with more Y, Sr, Ba, Mg or Ce, against experiment: 5 of 6 go the right way. This met our marks. The wrong one is Mg's.", "Other dopants weren't checked, nor the effects of vacancies or strain.", "VASP's r²SCAN+rVV10 differs by 6% on 23 energies (of 36 meV per formula unit on average).", "In undoped crystals, on 33 energies (of 47 meV per formula unit on average), the differences from the RPA are 6% for r²SCAN+rVV10, 33% for r²SCAN, 13% for PBEsol, 35% for LDA and 50% for HSE06.", "A doped cell's stress-free phases are searched twice, the second time harder. So a lower form may remain.", "Another quasi-random arrangement of the dopants changed 84 energies between phases by 24% on average, and 28 meV per formula unit at most."], "energy_over_the_antipolar_phase_meV_per_formula_unit": {"tetragonal (P4₂/nmc)": {"r²SCAN+rVV10": -59.7, "r²SCAN": -61.3, "PBEsol": -58.5, "LDA": -71.5, "HSE06": -64.7, "methods_agree_on_the_sign": "yes"}}, "lowest_of_these": {"r²SCAN+rVV10": "tetragonal", "r²SCAN": "tetragonal", "PBEsol": "tetragonal", "LDA": "tetragonal", "HSE06": "tetragonal", "note": "In r²SCAN+rVV10 a cell that isn't counted as its phase lies lower still: the polar start's end, the monoclinic start's end and the best-oriented polar start's end."}, "phases": {"polar orthorhombic (Pca2₁)": {"search": "PET-MAD relaxed 1 start, of which 0 kept this phase, and r²SCAN+rVV10 refined 1.", "not_found": "In r²SCAN+rVV10 it relaxed to a structure nearer to the tetragonal phase. It ended 0.29 Å rms from the pure tetragonal phase, with 0 atoms over 0.7 Å from its sites, and 17% of the way to the polar phase. That end lies at -61.9 meV per formula unit from the antipolar phase."}, "monoclinic (P2₁/c)": {"search": "PET-MAD relaxed 2 starts, of which 0 kept this phase, and r²SCAN+rVV10 refined 1.", "not_found": "In r²SCAN+rVV10 it relaxed to a structure nearer to the tetragonal phase. It ended 0.34 Å rms from the pure tetragonal phase, with 2 atoms over 0.7 Å from its sites, and 40% of the way to the monoclinic phase. That end lies at -62.2 meV per formula unit from the antipolar phase."}, "antipolar orthorhombic (Pbca)": {"search": "PET-MAD relaxed 21 starts, of which 21 kept this phase, and r²SCAN+rVV10 refined 4.", "r²SCAN+rVV10": {"a_b_c_A": [5.195, 5.041, 4.967], "angles_deg": [87.9, 88.5, 87.4], "volume_per_cation_site_A3": 32.45, "by_element": {"Ga": {"coordination": 5.3, "bond_A": 1.991, "bader_charge_e": 2.0}, "Zr": {"coordination": 6.7, "bond_A": 2.124, "bader_charge_e": 2.68}, "O": {"coordination": 3.4, "bond_A": 2.114, "bader_charge_e": -1.34}}, "mean_stress_in_the_plane_GPa": -11.4}, "r²SCAN": {"a_b_c_A": [5.208, 5.058, 4.981], "angles_deg": [87.8, 88.6, 87.4]}, "PBEsol": {"a_b_c_A": [5.184, 5.032, 4.959], "angles_deg": [87.9, 88.4, 87.4]}, "LDA": {"a_b_c_A": [5.143, 4.989, 4.923], "angles_deg": [88.0, 88.3, 87.4]}, "gap_eV": {"r²SCAN+rVV10": 3.78, "r²SCAN": 3.83, "PBEsol": 3.42, "LDA": 3.4, "HSE06": 4.94}, "lowest_sites_found": [{"what": "anion vacancy", "bonded_sites": ["Ga", "Zr", "Zr"], "nearest_dopant_A": 2.1}]}, "tetragonal (P4₂/nmc)": {"search": "PET-MAD relaxed 19 starts, of which 19 kept this phase, and r²SCAN+rVV10 refined 3.", "r²SCAN+rVV10": {"a_b_c_A": [5.228, 5.057, 5.068], "angles_deg": [86.7, 87.1, 86.9], "volume_per_cation_site_A3": 33.35, "by_element": {"Ga": {"coordination": 4.1, "bond_A": 1.882, "bader_charge_e": 2.01}, "Zr": {"coordination": 6.5, "bond_A": 2.137, "bader_charge_e": 2.69}, "O": {"coordination": 3.2, "bond_A": 2.121, "bader_charge_e": -1.34}}, "mean_stress_in_the_plane_GPa": -3.0, "rms_shift_from_the_pure_phase_A": 0.17, "share_of_Hf_and_Zr_with_eight_bonds_of_those_that_vacancies_allow": 0.76}, "r²SCAN": {"a_b_c_A": [5.296, 5.088, 5.098], "angles_deg": [86.3, 86.4, 86.2]}, "PBEsol": {"a_b_c_A": [5.22, 5.051, 5.061], "angles_deg": [86.6, 87.0, 86.8]}, "LDA": {"a_b_c_A": [5.131, 5.004, 5.014], "angles_deg": [86.8, 87.5, 87.4]}, "gap_eV": {"r²SCAN+rVV10": 4.3, "r²SCAN": 4.22, "PBEsol": 3.86, "LDA": 3.93, "HSE06": 5.43}, "lowest_sites_found": [{"what": "anion vacancy", "bonded_sites": ["Ga", "Zr", "Zr", "Zr"], "nearest_dopant_A": 2.3}]}, "best-oriented polar": {"search": "PET-MAD relaxed 6 starts, of which 0 kept this phase, and r²SCAN+rVV10 refined 1.", "not_found": "In r²SCAN+rVV10 it relaxed to a structure nearer to the tetragonal phase. It ended 0.31 Å rms from the pure tetragonal phase, with 0 atoms over 0.7 Å from its sites, and 37% of the way to the monoclinic phase. That end lies at -67.0 meV per formula unit from the antipolar phase."}, "non-polar orthorhombic (Pbcn)": {"not_found": "It wasn't found without stress, so it wasn't tried as a film."}}, "r²SCAN+rVV10_structure_of_the_polar_start's_end": {"cell_A": [[10.448, 0.388, 0.345], [0.242, 10.186, 0.345], [0.242, 0.388, 10.197]], "fractional_positions": {"Ga": "0.9771 0.9745 0.9925; 0.2671 0.5107 0.2815", "Zr": "0.9947 0.9785 0.4865; 0.9934 0.2228 0.2324; 0.9933 0.2151 0.7414; 0.9944 0.4752 0.9894; 0.9982 0.4814 0.4891; 0.9974 0.7309 0.2423; 0.9874 0.7242 0.7418; 0.2589 0.0225 0.2803; 0.2644 0.0216 0.7670; 0.2626 0.2752 0.0396; 0.2564 0.2739 0.5277; 0.2574 0.5150 0.7839; 0.2612 0.7506 0.0408; 0.2413 0.7504 0.5148; 0.4851 0.0000 0.0138; 0.4910 0.9958 0.5134; 0.5028 0.2534 0.2713; 0.4952 0.2511 0.7695; 0.5041 0.5049 0.0184; 0.4992 0.5006 0.5171; 0.4989 0.7532 0.2668; 0.4896 0.7487 0.7611; 0.7498 0.9886 0.2560; 0.7492 0.9886 0.7562; 0.7558 0.2361 0.0014; 0.7577 0.2360 0.5036; 0.7592 0.4882 0.2539; 0.7530 0.4876 0.7522; 0.7570 0.7405 0.0035; 0.7547 0.7359 0.5026", "O": "0.1600 0.1276 0.1370; 0.0957 0.1251 0.3817; 0.1570 0.1262 0.6336; 0.0896 0.0629 0.8692; 0.0953 0.3686 0.1309; 0.1679 0.3994 0.3901; 0.0895 0.3617 0.6293; 0.1576 0.3718 0.8890; 0.1683 0.6252 0.1723; 0.0822 0.6483 0.4126; 0.1505 0.6183 0.6489; 0.0995 0.6306 0.8948; 0.0884 0.8537 0.0854; 0.1513 0.8799 0.3749; 0.0901 0.8631 0.6298; 0.4074 0.1409 0.1476; 0.3508 0.1318 0.4009; 0.4035 0.1303 0.6501; 0.3437 0.1375 0.8979; 0.3505 0.3952 0.1615; 0.4167 0.3681 0.4157; 0.3451 0.3798 0.6579; 0.4071 0.3830 0.9083; 0.4152 0.6489 0.1346; 0.3485 0.6214 0.3881; 0.3974 0.6322 0.6425; 0.3511 0.6325 0.8967; 0.3412 0.8890 0.1463; 0.3972 0.8768 0.3979; 0.3397 0.8788 0.6431; 0.3796 0.8819 0.8959; 0.6636 0.1547 0.1664; 0.5984 0.1408 0.4161; 0.6561 0.1502 0.6643; 0.5894 0.1494 0.9202; 0.5954 0.4061 0.1715; 0.6634 0.3944 0.4142; 0.5900 0.4031 0.6723; 0.6609 0.3982 0.9158; 0.6616 0.6484 0.1591; 0.5954 0.6450 0.4106; 0.6506 0.6458 0.6565; 0.5957 0.6518 0.9082; 0.5849 0.9101 0.1675; 0.6502 0.8894 0.4117; 0.5846 0.9034 0.6699; 0.6496 0.8971 0.9151; 0.9061 0.0986 0.1113; 0.8499 0.1126 0.3698; 0.9017 0.1044 0.6188; 0.8407 0.1163 0.8668; 0.8488 0.3585 0.1236; 0.9105 0.3590 0.3690; 0.8439 0.3570 0.6277; 0.9074 0.3546 0.8710; 0.9105 0.6053 0.1249; 0.8487 0.6124 0.3736; 0.8963 0.6043 0.6262; 0.8488 0.6096 0.8763; 0.8387 0.8552 0.1358; 0.8984 0.8619 0.3742; 0.8402 0.8573 0.6305; 0.9042 0.8605 0.8776"}}, "notes_on_the_results": {"doubts": ["Of the Hf and Zr that could have eight bonds in the tetragonal cell, fewer keep them in r²SCAN (23%) than in r²SCAN+rVV10 (76%). So that cell has distorted there, and part of the difference between the functionals is one of structure."]}, "run_times": ["one phase's search with PET-MAD, and its r²SCAN+rVV10 relaxations in our DFT code, 5 runs (95 atoms): 489 to 1,131 s each on 4 vCPUs (AMD EPYC).", "one phase's search with PET-MAD, and its r²SCAN+rVV10 relaxations in our DFT code, 5 runs (95 atoms): 830 to 1,682 s each on 8 vCPUs (AMD EPYC).", "tighter r²SCAN+rVV10 relaxations of the phases in our DFT code, 3 runs (95 atoms): 50 to 69 s each on 8 vCPUs (AMD EPYC, AMD EPYC 9755).", "one phase's r²SCAN+rVV10 relaxations in our DFT code as a clamped film, with starts and steps from PET-MAD, 5 runs (95 atoms): 193 to 428 s each on 8 vCPUs (AMD EPYC, AMD EPYC 9755, Intel Xeon, Intel Xeon 6975P-C).", "r²SCAN+rVV10 single points in our DFT code, with a search for lower electronic states and Bader charges (95 atoms): 890 s on 8 vCPUs (AMD EPYC 9755).", "the phases, bands and saddle relaxed again in r²SCAN, in our DFT code, with steps from PET-MAD (95 atoms): 255 s on 8 vCPUs (AMD EPYC 9755).", "tighter r²SCAN relaxations of the phases in our DFT code (95 atoms): 118 s on 8 vCPUs (AMD EPYC 9755).", "r²SCAN single points in our DFT code, with a search for lower electronic states (95 atoms): 225 s on 8 vCPUs (AMD EPYC 9755).", "the phases, bands and saddle relaxed again in PBEsol, in our DFT code, with steps from PET-MAD (95 atoms): 130 s on 8 vCPUs (Intel Xeon 6975P-C).", "tighter PBEsol relaxations of the phases in our DFT code (95 atoms): 71 s on 8 vCPUs (AMD EPYC 9755).", "PBEsol single points in our DFT code, with a search for lower electronic states (95 atoms): 44 s on 8 vCPUs (Intel Xeon 6975P-C).", "the phases, bands and saddle relaxed again in LDA, in our DFT code, with steps from PET-MAD (95 atoms): 122 s on 8 vCPUs (AMD EPYC 9755).", "tighter LDA relaxations of the phases in our DFT code (95 atoms): 64 s on 8 vCPUs (AMD EPYC 9755).", "LDA single points in our DFT code, with a search for lower electronic states (95 atoms): 46 s on 8 vCPUs (AMD EPYC 9755).", "HSE06 single points in our DFT code, with a search for lower electronic states (95 atoms): 17 s on one H100."]}